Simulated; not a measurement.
{"material": "amorphous SiO₂/largely crystalline HfO₂ with an oxide layer of 75% Mo and 25% Ti", "family": "dipole layers between amorphous silica and largely crystalline hafnia", "design": {"dopant": "Mo", "codopant": "Ti", "share": 25}, "added_cations_1e14_per_cm2": {"Mo": 5.44, "Ti": 1.81}, "method": "Learned potentials made this structure. NEP89 quenched the two films, and PET-MAD relaxed them, and then, with every mass set to 25 u, melted the middle of the stack at 5000 K, held it at 3200 K for 4.5 ps, cooled it to 1400 K in 9 ps and then to 100 K, and relaxed it. r²SCAN at 500 eV (PAW, Γ point, dipole correction) then relaxed it for up to 12 steps, towards 0.12 eV/Å. Atoms tagged 0 stayed where the potentials put them, and those tagged 2 moved as one body. The undoped stacks' and crystalline oxides' values were calculated beforehand in the DFT code, with the same PAW files. A threshold shift is the vacuum step of a blank, which is the same stack with a layer of HfO₂, less this stack's.", "check_against_measurements": "This method missed its check: for six elements, differences between mean shifts were 0.32 V off, where 0.25 was allowed and predicting no change gives 0.44. That supports a large change's direction, and not its size. The other quantities are unchecked. No measured shift was compared for Mo. Measured with Ti alone, in other stacks: about +0.25 V for 1 nm of its oxide (Maeng et al., Applied Physics Letters 96, 082905, 2010).", "limits": "There is no silicon channel, gate metal or fixed charge, and the layer was put at the interface by hand. The potentials have no explicit long-range electrostatics. PET-MAD's energies favour large dipoles more than r²SCAN's do, so it probably exaggerates differences between layers. The slab's free faces can set its gap. The melt's height is fixed by an assumed volume for each oxide, which the added thickness mostly repeats.", "note": "This is one small glass. Its step scatters from glass to glass by 0.6 to 1.2 V, depending on the layer, so only the mean of many is a prediction. A state's shares are as the DFT code divides it among the atoms, and another division would give other shares.", "zero_of_the_shifts": "The blank only adds HfO₂ to HfO₂, which should shift nothing, yet its vacuum step lies 0.26 ± 0.05 V from that of the stack with no layer, for an unknown cause. So the zero of these shifts is unsure by about that much, and those from the blank were mostly more negative than the measured ones.", "threshold_shift_of_all_cells_V": {"mean": -0.298, "standard_error": 0.073, "cells": 119, "mean_from_the_stack_with_no_layer": -0.015}, "r2SCAN": {"vacuum_step_hafnia_less_silica_eV": -0.33, "slab_gap_eV": 2.213, "highest_filled_state_shares": {"O": 0.96, "Si": 0.0, "Hf": 0.04, "Mo": 0.0, "Ti": 0.0}, "lowest_empty_state_shares": {"O": 0.4, "Si": 0.01, "Hf": 0.01, "Mo": 0.56, "Ti": 0.02}, "threshold_shift_V": -1.511, "largest_force_left_eV_per_angstrom": 0.198, "dopants": {"Mo": {"effective_coordination_number": 3.74, "oxygen_bond_angstrom": 1.764, "share_of_its_oxygens_on_Si": 0.21, "share_of_its_oxygens_on_Hf": 0.33}, "Ti": {"effective_coordination_number": 5.14, "oxygen_bond_angstrom": 1.912, "share_of_its_oxygens_on_Si": 0.0, "share_of_its_oxygens_on_Hf": 0.91}}, "Si_O_Si_bridges": 45, "oxygens_on_one_Si": 6, "O_O_bonds": 0}, "structure_from_the_learned_potentials": {"cell_angstrom": [10.5, 10.5, 31.0], "elements": "O Si O Si O O Si Si O Si O Si O O O O Si O O O O Si Si O O O Si O O O O O Si O O O O Si O O O O Si O O Si Si Si O O O Si O O Si O O O O O O Si Si O O O O O Si Si Si Si O Hf O O Hf O O O Hf Hf O O O Hf O Hf O Hf O O Hf O O O O Hf O O O O O Hf Hf O O Hf Hf O O Hf Hf O Hf O O Hf O O O O O O O O Hf O Hf O Hf O O O O O O Hf O O O Hf Hf Hf O O O O O Mo O O O O Mo O Ti O O O O O O Mo O Ti O Mo Mo O O Mo O O", "tags": "001110000111110001010111100110010101011101101011111100110110000000000011112222222112121111212222121111112121222222222121111222211122121211112111111111111111111111111111111111", "positions_angstrom": [[10.264, 2.8, 5.675], [2.263, 7.018, 7.219], [4.855, 5.064, 12.664], [9.196, 1.151, 10.889], [4.11, 8.776, 10.374], [3.798, 2.827, 8.464], [10.419, 5.594, 7.715], [8.931, 3.667, 6.184], [3.517, 6.931, 6.216], [5.034, 9.226, 11.625], [5.932, 2.028, 9.802], [4.391, 2.542, 9.911], [1.258, 1.879, 15.502], [6.17, 10.212, 11.083], [2.628, 7.058, 8.8], [5.298, 7.05, 8.04], [6.586, 6.3, 8.632], [8.293, 8.59, 15.265], [7.691, 7.498, 8.697], [8.648, 6.552, 10.88], [1.378, 5.684, 7.036], [10.419, 1.256, 16.232], [3.651, 1.159, 12.362], [9.35, 2.633, 10.265], [0.126, 0.381, 10.956], [4.754, 1.205, 6.523], [3.985, 2.627, 6.86], [8.128, 0.536, 9.814], [0.152, 2.936, 13.426], [5.816, 10.239, 8.493], [1.142, 0.468, 6.305], [4.158, 10.145, 12.649], [9.658, 3.0, 8.745], [2.219, 1.318, 13.094], [2.437, 2.69, 6.311], [2.679, 3.759, 13.942], [10.167, 6.987, 8.491], [4.68, 5.418, 11.078], [4.21, 3.991, 10.539], [4.617, 2.377, 12.881], [7.506, 3.908, 5.397], [1.577, 8.476, 10.813], [6.515, 0.508, 9.735], [3.308, 9.922, 7.615], [8.02, 3.302, 14.013], [5.055, 7.336, 6.453], [0.515, 9.526, 10.16], [9.056, 7.427, 9.57], [6.014, 5.866, 10.178], [8.712, 1.348, 12.42], [9.564, 8.836, 10.078], [4.277, 3.835, 13.553], [1.452, 8.335, 6.711], [1.031, 9.946, 8.712], [2.906, 7.705, 10.247], [3.544, 1.43, 10.751], [5.306, 8.948, 6.229], [3.424, 6.435, 11.098], [5.79, 7.929, 12.257], [5.923, 6.235, 5.587], [10.247, 4.506, 8.897], [1.723, 9.815, 7.29], [6.281, 4.722, 6.159], [6.855, 5.044, 7.648], [4.933, 3.802, 6.23], [8.547, 2.899, 7.566], [9.44, 5.187, 6.493], [0.447, 2.175, 8.16], [0.943, 2.064, 6.59], [4.836, 10.209, 7.188], [1.617, 2.504, 14.007], [9.215, 2.225, 13.672], [2.119, 3.799, 17.07], [2.592, 8.986, 21.357], [0.681, 6.446, 25.539], [0.676, 8.888, 25.601], [9.431, 2.5, 25.178], [2.427, 6.495, 23.581], [4.177, 6.445, 25.538], [2.428, 1.248, 23.597], [2.427, 7.741, 25.17], [3.902, 6.052, 20.399], [0.972, 5.873, 15.365], [9.428, 9.22, 23.788], [9.132, 7.788, 17.723], [5.93, 2.5, 25.178], [5.794, 5.306, 20.308], [5.934, 3.523, 21.325], [6.814, 2.721, 19.642], [0.658, 5.824, 20.195], [5.925, 6.499, 23.58], [0.595, 4.683, 21.981], [0.68, 5.083, 24.062], [2.428, 3.966, 23.781], [7.679, 8.888, 25.603], [0.679, 3.645, 25.597], [7.608, 2.335, 21.953], [9.428, 7.744, 25.171], [9.77, 4.389, 19.788], [3.906, 6.229, 18.297], [7.525, 7.766, 21.798], [3.903, 9.029, 19.346], [4.079, 4.778, 22.012], [9.309, 8.833, 21.56], [4.178, 10.334, 24.079], [0.694, 9.475, 22.053], [9.431, 6.496, 23.584], [5.772, 9.604, 18.339], [7.68, 10.336, 24.081], [5.93, 3.97, 23.783], [7.68, 1.203, 25.556], [2.429, 2.498, 25.179], [0.678, 10.335, 24.079], [9.432, 3.966, 23.779], [7.682, 5.082, 24.06], [0.682, 1.201, 25.555], [4.176, 8.886, 25.599], [9.426, 3.448, 21.581], [4.18, 1.2, 25.554], [9.127, 2.129, 19.966], [6.398, 8.019, 19.55], [2.408, 4.575, 20.097], [0.948, 2.139, 21.002], [5.93, 9.224, 23.791], [7.682, 3.645, 25.593], [5.929, 1.252, 23.597], [5.928, 7.742, 25.17], [4.267, 2.414, 21.187], [8.384, 3.504, 18.414], [8.509, 8.665, 12.694], [4.178, 5.082, 24.062], [2.427, 9.221, 23.788], [4.159, 10.1, 21.983], [9.429, 1.247, 23.598], [2.078, 7.165, 20.644], [7.677, 6.448, 25.534], [9.979, 1.885, 17.67], [2.579, 3.256, 21.626], [7.893, 4.85, 21.753], [9.284, 1.364, 15.058], [4.178, 3.643, 25.595], [7.552, 6.378, 20.171], [0.316, 1.012, 19.476], [5.897, 8.97, 21.453], [1.56, 9.86, 19.714], [4.264, 0.383, 17.671], [0.906, 6.161, 18.182], [3.973, 2.048, 15.708], [7.728, 6.215, 13.589], [7.607, 7.304, 12.319], [9.667, 4.288, 16.794], [4.516, 3.127, 18.171], [7.737, 5.311, 18.521], [6.373, 1.147, 14.783], [3.893, 7.266, 16.85], [9.61, 7.135, 20.474], [7.683, 1.063, 20.596], [7.692, 10.209, 21.997], [7.516, 10.161, 17.495], [5.317, 3.966, 14.83], [2.55, 8.53, 16.939], [4.364, 7.635, 21.541], [1.971, 1.218, 18.155], [3.357, 2.308, 17.277], [9.264, 10.218, 20.057], [2.755, 9.883, 18.244], [6.164, 0.086, 20.061], [6.659, 2.753, 15.146], [8.855, 9.142, 16.745], [10.497, 10.155, 16.602], [5.399, 8.223, 16.807], [0.769, 5.028, 16.806], [3.786, 6.314, 15.465], [7.202, 2.834, 16.807]]}, "structure_after_r2SCAN": {"cell_angstrom": [10.5, 10.5, 31.0], "elements": "O Si O Si O O Si Si O Si O Si O O O O Si O O O O Si Si O O O Si O O O O O Si O O O O Si O O O O Si O O Si Si Si O O O Si O O Si O O O O O O Si Si O O O O O Si Si Si Si O Hf O O Hf O O O Hf Hf O O O Hf O Hf O Hf O O Hf O O O O Hf O O O O O Hf Hf O O Hf Hf O O Hf Hf O Hf O O Hf O O O O O O O O Hf O Hf O Hf O O O O O O Hf O O O Hf Hf Hf O O O O O Mo O O O O Mo O Ti O O O O O O Mo O Ti O Mo Mo O O Mo O O", "tags": "001110000111110001010111100110010101011101101011111100110110000000000011112222222112121111212222121111112121222222222121111222211122121211112111111111111111111111111111111111", "positions_angstrom": [[10.264, 2.8, 5.675], [2.263, 7.018, 7.219], [5.005, 5.045, 12.626], [9.265, 1.205, 10.994], [4.131, 8.732, 10.4], [3.798, 2.827, 8.464], [10.419, 5.594, 7.715], [8.931, 3.667, 6.184], [3.517, 6.931, 6.216], [5.08, 9.179, 11.633], [5.957, 2.024, 9.777], [4.414, 2.527, 9.908], [1.722, 1.873, 15.665], [6.193, 10.168, 11.06], [2.628, 7.058, 8.8], [5.298, 7.05, 8.04], [6.586, 6.3, 8.632], [9.039, 8.174, 15.502], [7.691, 7.498, 8.697], [8.656, 6.6, 10.91], [1.378, 5.684, 7.036], [10.917, 1.136, 16.367], [3.801, 1.142, 12.388], [9.393, 2.652, 10.28], [0.168, 0.379, 10.98], [4.754, 1.205, 6.523], [3.985, 2.627, 6.86], [8.156, 0.576, 9.946], [0.446, 2.988, 13.654], [5.816, 10.239, 8.493], [1.142, 0.468, 6.305], [4.25, 10.109, 12.677], [9.658, 3.0, 8.745], [2.41, 1.343, 13.168], [2.437, 2.69, 6.311], [3.058, 3.697, 14.119], [10.167, 6.987, 8.491], [4.714, 5.389, 11.069], [4.22, 3.96, 10.559], [4.845, 2.303, 12.886], [7.506, 3.908, 5.397], [1.585, 8.458, 10.803], [6.547, 0.505, 9.745], [3.308, 9.922, 7.615], [8.36, 3.255, 14.384], [5.055, 7.336, 6.453], [0.527, 9.528, 10.168], [9.057, 7.44, 9.574], [6.019, 5.84, 10.144], [8.966, 1.473, 12.568], [9.568, 8.852, 10.068], [4.61, 3.784, 13.569], [1.452, 8.335, 6.711], [1.031, 9.946, 8.712], [2.917, 7.673, 10.262], [3.624, 1.399, 10.78], [5.306, 8.948, 6.229], [3.443, 6.394, 11.099], [5.86, 7.896, 12.257], [5.923, 6.235, 5.587], [10.247, 4.506, 8.897], [1.723, 9.815, 7.29], [6.281, 4.722, 6.159], [6.855, 5.044, 7.648], [4.933, 3.802, 6.23], [8.547, 2.899, 7.566], [9.44, 5.187, 6.493], [0.447, 2.175, 8.16], [0.943, 2.064, 6.59], [4.836, 10.209, 7.188], [1.922, 2.518, 14.164], [9.526, 2.221, 13.902], [2.732, 3.76, 17.304], [3.153, 9.108, 21.766], [1.239, 6.63, 25.875], [1.233, 9.072, 25.937], [9.988, 2.684, 25.514], [2.984, 6.679, 23.916], [4.734, 6.629, 25.874], [2.985, 1.432, 23.932], [2.984, 7.925, 25.506], [4.488, 6.195, 20.746], [1.372, 5.754, 15.626], [9.985, 9.404, 24.123], [9.881, 7.76, 18.045], [6.487, 2.684, 25.514], [6.385, 5.456, 20.726], [6.472, 3.678, 21.745], [7.315, 2.893, 20.018], [1.228, 5.98, 20.495], [6.482, 6.683, 23.916], [1.132, 4.871, 22.291], [1.238, 5.267, 24.398], [2.985, 4.15, 24.117], [8.236, 9.072, 25.938], [1.236, 3.829, 25.933], [8.213, 2.485, 22.267], [9.985, 7.928, 25.507], [10.03, 4.774, 20.186], [4.5, 6.313, 18.66], [8.077, 7.904, 22.08], [4.586, 9.144, 19.71], [4.624, 4.927, 22.359], [9.862, 9.0, 21.919], [4.735, 10.518, 24.414], [1.248, 9.601, 22.409], [9.988, 6.68, 23.92], [6.454, 9.618, 18.596], [8.237, 10.52, 24.417], [6.487, 4.154, 24.119], [8.237, 1.387, 25.891], [2.986, 2.682, 25.515], [1.235, 10.519, 24.415], [9.989, 4.15, 24.115], [8.239, 5.266, 24.396], [1.239, 1.385, 25.891], [4.734, 9.07, 25.935], [9.962, 3.634, 21.89], [4.737, 1.384, 25.89], [9.689, 2.36, 20.172], [7.024, 8.113, 19.832], [2.956, 4.738, 20.457], [1.466, 2.377, 21.263], [6.487, 9.408, 24.127], [8.239, 3.829, 25.929], [6.486, 1.436, 23.932], [6.485, 7.926, 25.506], [4.808, 2.562, 21.61], [8.703, 3.718, 18.69], [8.557, 8.689, 12.847], [4.735, 5.266, 24.398], [2.984, 9.405, 24.124], [4.738, 10.24, 22.304], [9.986, 1.431, 23.934], [2.64, 7.334, 20.903], [8.234, 6.632, 25.869], [10.557, 1.67, 17.855], [3.117, 3.414, 21.994], [8.414, 5.015, 22.182], [9.762, 1.262, 15.204], [4.735, 3.827, 25.931], [8.221, 6.442, 20.528], [0.863, 1.173, 19.747], [6.46, 9.118, 21.724], [2.222, 10.1, 20.145], [4.887, 0.503, 18.022], [1.525, 6.12, 18.448], [4.961, 2.367, 16.27], [7.816, 6.231, 13.67], [7.688, 7.323, 12.412], [10.242, 4.208, 17.265], [4.907, 3.242, 18.873], [8.066, 5.489, 18.74], [6.844, 1.095, 15.054], [4.358, 7.363, 17.233], [10.228, 7.35, 20.824], [8.278, 1.23, 20.891], [8.227, 10.37, 22.316], [8.149, 9.986, 17.599], [5.755, 3.968, 14.7], [3.05, 8.649, 17.424], [4.927, 7.774, 21.888], [2.589, 1.334, 18.471], [4.027, 2.4, 17.743], [9.862, 10.418, 20.43], [3.404, 10.006, 18.68], [6.836, 0.206, 20.274], [6.915, 2.719, 15.458], [9.524, 8.963, 16.903], [11.088, 10.02, 16.581], [5.869, 8.296, 17.075], [1.334, 4.96, 17.105], [4.113, 6.415, 15.86], [7.598, 2.926, 17.088]]}, "run_times": ["melt and quench of 2 cells with the learned potential PET-MAD, 64 runs (174 atoms): 2,381 to 6,620 s each on 4 vCPUs (AMD EPYC, Intel Xeon).", "r²SCAN relaxation, 127 runs (174 atoms): 99 to 1,526 s each on 16 vCPUs (AMD EPYC, Intel Xeon).", "HSE06 single point, 4 runs (174 atoms): 614 to 946 s each on 16 vCPUs (AMD EPYC, Intel Xeon)."]}